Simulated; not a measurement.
{"formula": "Zr6Ir7Ga16", "space_group": "Fm-3m", "property": "orbital make-up of the electronic states", "method": {"name": "r²SCAN, with Löwdin's projections of the states", "program": "our DFT code", "known_error": "In our tests on 61 crystals, our DFT code and VASP agreed within 0.05 eV on a centre and 1 point on a share nine times in ten, but another choice of orbitals often changes a share by 10 to 60% of itself, and typically moves a centre by 0.1 eV, or by 0.3 for an early metal's d and 0.7 for a metal's p."}, "notes": ["Our DFT code projects the states on free atoms' orbitals, made orthogonal by Löwdin's method, and our own script averages over energy, so counts and shares are approximate.", "A shell's centre is the mean energy of the middle 80% of its filled states, over all its element's atoms, and its marks are the means around their 10% and 90% points. Its count includes its share of the bonds, so a formally empty shell has one too.", "Energies are from the Fermi level, and states are counted down to −12 eV, or −17 for Zr 4d, Ga 4s and Ga 4p. A shell may have gaps between its marks, so its centre is a mean and needn't be a level. Weight in a distant band can pull a mark far out, and the centre too.", "Densities of states are of both spins, and are converged to about 5%, except beside narrow peaks and in dips. Those at the Fermi level are averaged over about 0.1 eV, so beside a steep edge they take in its tail.", "The rest of the states lies in shells that aren't named, such as most elements' outer s, or in no orbital, as between the atoms. Most metals' empty p shells aren't projected on, so their neighbours' counts and shares take in part of that weight.", "These states are calculated without spin–orbit coupling, which would split Ir 5d."], "values": {"filled_shells": {"Zr 4d": {"electrons_per_atom": 3.1, "centre_eV": -2.03, "lower_mark_eV": -6.2, "upper_mark_eV": -0.3}, "Ir 5d": {"electrons_per_atom": 8.1, "centre_eV": -3.05, "lower_mark_eV": -5.4, "upper_mark_eV": -1.1}, "Ga 4s": {"electrons_per_atom": 1.0, "centre_eV": -7.33, "lower_mark_eV": -10.2, "upper_mark_eV": -3.4}, "Ga 4p": {"electrons_per_atom": 2.2, "centre_eV": -3.91, "lower_mark_eV": -8.5, "upper_mark_eV": -0.8}}, "states_at_the_fermi_level_per_eV_per_atom": 0.49, "mean_states_per_eV_per_atom_in_ranges_from_the_fermi_level": {"−1.5 to 0 eV": 0.56, "−0.3 to 0 eV": 0.58, "0 to 0.3 eV": 0.35, "0 to 1.5 eV": 0.27}, "shares_at_the_fermi_level_percent": {"Zr 4d": 45, "Ga 4p": 23, "Ir 5d": 22, "Ga 4s": 6, "the rest": 5}, "states_at_the_fermi_level_per_eV_per_atom_of_its_element": {"Zr 4d": 1.08, "Ir 5d": 0.44, "Ga 4s": 0.05, "Ga 4p": 0.2}}, "structure": {"cell": {"a": 12.337}, "sites": [["Zr", "24e", 0.3048, 0, 0], ["Ir", "4a", 0, 0, 0], ["Ir", "24d", 0, 0.25, 0.25], ["Ga", "32f", 0.1227, 0.1227, 0.1227], ["Ga", "32f", 0.3451, 0.3451, 0.3451]], "relaxed_in": "r²SCAN", "starting_structure": "a calculated one from the Materials Project"}, "ground_state": {"method": "r²SCAN", "program": "our DFT code", "energy_above_hull_meV_per_atom": 54, "magnetic_order": "none"}, "notes_on_the_results": {"notes": ["Within 1.5 eV of the Fermi level the density of states, per eV and atom and averaged over about 0.1 eV, is highest (0.81) at −0.35 eV. Within 1.5 eV of the Fermi level it is lowest (0.16) at +0.30 eV."]}, "run_times": {"this_property": ["Our DFT code, r²SCAN single point with density of states (29 atoms, 5×5×5 k-mesh, 9×9×9 k-mesh for the density of states): 43 s on 16 vCPUs (AMD EPYC)."]}}